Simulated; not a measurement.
{"fragment": "CH2CH2I", "formula": "C2H4I", "covered_by": "chd*, 3 in the cell, or 1.9 a nm²", "abbreviations": {"chd": "1,3-cyclohexadiene, C6H8"}, "face": "Ru(0001)", "about": "Part of a network of reactions for the thermal atomic layer deposition of Ru on itself. The slab was cut from the crystal at rev-vdW-DF2's lattice (a = 2.711, c = 4.276 Å), and is 6.4 Å thick, with its lowest 50% of atoms held. In rev-vdW-DF2's tests of this slab with Cl, CO and an adatom, a finer k-mesh than the energies' moved an energy of adsorption by up to 0.01 eV (0.5%), a wider cell (where the site was the same) by 0.01 eV (0.6%), and more held layers by 0.07 eV (3.3%), where the percentages are of those energies' mean size.", "method": "Plane-wave PAW DFT in our DFT code. rev-vdW-DF2 made the structures and vibrations, from starts that learned potentials proposed, and r²SCAN+rVV10, optB88-vdW and RPBE are single points on those structures. optB88-vdW is close kin to rev-vdW-DF2, so their agreement shows little. RPBE has no dispersion, so it binds large fragments too weakly, to the slab and to each other. A star marks what is adsorbed. Energies are electronic, with no zero-point energy unless they say so. PET-MAD ran with D3 dispersion. The slab is Ru100, with its lowest 50 atoms held, in a cell of 1.59 nm² by 22.5 Å, with a dipole correction. Its k-mesh is 2×2 shifted for structures and 3×3 shifted for energies, which are extrapolated from a Gaussian smearing of 0.2 eV. Each energy had a search for lower electronic states. rev-vdW-DF2's also tested for a magnet, and the other methods have spin only where it found one. In a bond or a structure the slab's atoms are marked (s) and the layer's (l), and z is from the slab's highest atom under the layer alone. Atoms count as bonded within 1.22 times the sum of their covalent radii plus 0.1 Å, and hollows of different stacking aren't told apart. The layer's copies are spectators, and whatever the equation names is added to them. Every structure has that same count, which stay whole on the slab but are arranged anew, and its energy is taken against the layer alone, as its own search arranged it, which needn't be the lowest way. What is added can squeeze the spectators into the rest of a small cell, which can cost more than on a wide face at this coverage. Only a metal atom that is added, bare or in a complex, may bond to spectators, and not if one of its ligands is their like. Any other bond to one counts as another species, and so as another step. Whether such a layer would form, or last at a process's temperature, isn't tested here.", "the_layer_alone_in_rev-vdW-DF2": {"copies_by_their_bonds": {"C to 1 Ru (×3); C to 2 Ru; H to 1 Ru": 3}}, "known_errors": ["Against 9 binding energies of H, O and small molecules on Ru, Rh and Ir, derived from measurements, the mean absolute error was 0.33 eV (29% of the mean size) in rev-vdW-DF2, 0.49 (43%) in r²SCAN+rVV10, 0.33 (29%) in optB88-vdW and 0.29 (25%) in RPBE. In rev-vdW-DF2, all of them were too strong. RPBE's error is mostly that of NH₃ and two alkanes, which it binds too weakly or not at all. In rev-vdW-DF2, 7 differences between them of over 0.2 eV (0.61 on average) were 25% off, and 100% had the right sign. So rev-vdW-DF2 missed our pass mark (0.2 eV and 25%, with differences under 50% off and 85% right in sign). Trends between faces are barely tested. No measured case had a halogen, a precursor or a large ligand, or was on Mo or a compound.", "That check is of clean faces. Among spectators only two values were checked, water's binding among O on Ru and CO's barrier to burning among O on Rh (with 0.44 of a layer, against the measured 0.5), and the mean absolute error was 0.18 eV (20% of the mean size) in rev-vdW-DF2, 0.33 (37%) in r²SCAN+rVV10, 0.18 (21%) in optB88-vdW and 0.27 (30%) in RPBE. These are too few for a pass.", "A lower arrangement may exist. A fragment that is no step's reactant has seldom had such a start.", "Of 161 random states and tops on covered faces, a search twice as long from another seed found one lower by over 0.1 eV for 29 (18%), by 1.12 eV at most, and only a higher one for 25. It found one for 1 of the 2 that had none.", "In 14 random cases with no spin in the narrower cells, VASP's r²SCAN+rVV10 gave the saddles' heights over their two ends within 0.008 eV of this program's on average (1.0% of their mean size), and 0.04 eV at worst."], "search": "The learned potential PET-MAD relaxed 69 starts, and then 48 changes to the lowest. Some were set aside, as it broke up (21 starts); a spectator broke up (3 starts); it bonded to a spectator (2 starts). Another learned potential relaxed the lowest again. DFT relaxed 4 of the proposed structures.", "run_times": ["a search for a fragment's layers with the learned potential PET-MAD (226 atoms): 4,389 s on 16 vCPUs (AMD EPYC).", "anneals by molecular dynamics, and relaxations with a learned potential, and not DFT (142 atoms): 111 s on one shared H100.", "relaxations with a learned potential, and not DFT, 2 runs (142 to 149 atoms): 1 to 3 s each on one shared H100.", "rev-vdW-DF2 relaxation of a slab in our DFT code, 8 runs (142 to 149 atoms): 220 to 1,116 s each on 16 vCPUs (AMD EPYC, Intel Xeon).", "rev-vdW-DF2 single point on a slab in our DFT code, with a search for lower electronic states, 3 runs (142 atoms): 122 to 1,234 s each on 16 vCPUs (AMD EPYC, Intel Xeon).", "a search for a fragment's poses with the learned potential PET-MAD (107 atoms): 1,117 s on 16 vCPUs (AMD EPYC).", "a search for a fragment's poses among spectators with the learned potential PET-MAD (149 atoms): 833 s on 16 vCPUs (AMD EPYC).", "r²SCAN+rVV10 single point on a slab in our DFT code, with a search for lower electronic states (142 atoms): 384 s on 16 vCPUs (AMD EPYC).", "optB88-vdW single point on a slab in our DFT code, with a search for lower electronic states (142 atoms): 143 s on 16 vCPUs (Intel Xeon).", "RPBE single point on a slab in our DFT code, with a search for lower electronic states (142 atoms): 170 s on 16 vCPUs (Intel Xeon)."]}